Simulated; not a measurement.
{"formula": "SrCo2Br6", "space_group": "C2/c", "property": "orbital make-up of the electronic states", "method": {"name": "r²SCAN+U+rVV10 (U = 2.3 eV on Co), with Löwdin's projections of the states", "program": "our DFT code", "known_error": "In our tests on eleven compounds of Cr to Ni, VASP's U, which acts on other orbitals than our DFT code's, gave the d states 1 to 9 points more of the valence edge, in one made the lowest empty state another band's, and moved the d states' centre up by up to 0.4 eV and the anion's p down by up to 0.6 in the five where those were compared, while another choice of orbitals often changes a share by 10 to 60% of itself."}, "notes": ["Our DFT code projects the states on free atoms' orbitals, made orthogonal by Löwdin's method, and our own script averages over energy, so counts and shares are approximate.", "A shell's centre is the mean energy of the middle 80% of its filled states, over all its element's atoms, and its marks are the means around their 10% and 90% points. Its count includes its share of the bonds, so a formally empty shell has one too.", "Energies are from the valence-band top, and states are counted down to −12 eV, or −17 for Br 4p. A shell may have gaps between its marks, so its centre is a mean and needn't be a level. Weight in a distant band can pull a mark far out, and the centre too.", "The U lowers the filled states of the shell that it acts on and raises the empty ones, so these figures depend on its size.", "The shares of the highest filled and the lowest empty state are means over any states that are degenerate with them. Those within 0.3 eV can differ, since a flatter band nearby can outweigh that state.", "The rest of the states lies in shells that aren't named, such as most elements' outer s, or in no orbital, as between the atoms. Most metals' empty p shells aren't projected on, so their neighbours' counts and shares take in part of that weight.", "The empty d shell of Sr is projected on for the shares, and not for the counts.", "The d shell of Sr is wide enough to take in part of the neighbours' states, so its weight in the filled states can be too high.", "These states are calculated without spin–orbit coupling, which would split Br 4p.", "The remaining notes are on the crystal's structure and ground state.", "In our tests on five chlorides and bromides, the gap in r²SCAN with a U was up to 1.5 eV too narrow.", "r²SCAN+U+rVV10 can choose the wrong magnetic order, or give one to a crystal that really has none."], "caution": "The crystal's structure or ground state is in some doubt; see the notes after the results.", "values": {"filled_shells": {"Co 3d": {"electrons_per_atom": 7.3, "centre_eV": -3.43, "lower_mark_eV": -5.0, "upper_mark_eV": -1.0}, "Br 4p": {"electrons_per_atom": 5.6, "centre_eV": -1.75, "lower_mark_eV": -3.6, "upper_mark_eV": -0.5}}, "shares_within_0.3_eV_of_the_valence_band_top_percent": {"Br 4p": 86, "Co 3d": 11, "Sr 4d": 1, "the rest": 1}, "shares_within_0.3_eV_of_the_conduction_band_bottom_percent": {"Co 3d": 85, "Br 4p": 10, "Sr 4d": 1, "the rest": 4}, "shares_of_the_highest_filled_state_percent": {"Br 4p": 87, "Co 3d": 11, "Sr 4d": 1, "the rest": 1}, "shares_of_the_lowest_empty_state_percent": {"Co 3d": 84, "Br 4p": 9, "Sr 4d": 1, "the rest": 6}}, "structure": {"cell": {"a": 13.985, "b": 11.54, "c": 7.215, "beta": 109.73}, "sites": [["Sr", "4e", 0, 0.1593, 0.25], ["Co", "8f", 0.1953, 0.4329, 0.2288], ["Br", "8f", 0.1217, 0.0576, 0.6554], ["Br", "8f", 0.1232, 0.2716, 0.0264], ["Br", "8f", 0.1385, 0.3975, 0.5117]], "relaxed_in": "r²SCAN+U+rVV10 (U = 2.3 eV on Co)", "starting_structure": "a calculated one from the Alexandria database"}, "ground_state": {"method": "r²SCAN+U+rVV10", "program": "our DFT code", "energy_above_hull_meV_per_atom": 77, "magnetic_order": "antiferromagnetic"}, "notes_on_the_results": {"notes": ["The remaining notes are on the crystal's structure and ground state.", "The crystal's relaxation moved far from the starting structure.", "The electrons with a U may settle in several states, and this is the lowest that a search found in this cell."]}, "run_times": {"this_property": ["Our DFT code, r²SCAN+U+rVV10 single point with density of states, 2 runs (18 atoms, 36 k-points, 392-point k-mesh for the density of states, spin-polarised): 3.7 to 5.8 min each on 16 vCPUs (Intel Xeon).", "Of these, the runs added for the analysis of the shells (methods run: r²SCAN+U+rVV10) used 59 vCPU-minutes.", "Of these, the runs added for the analysis of the band edges (methods run: r²SCAN+U+rVV10) used 93 vCPU-minutes.", "A calculation may also rest on runs that weren't added for it."]}}